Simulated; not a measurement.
{"formula": "Cu3NbSe4", "space_group": "P-43m", "property": "the band gap as a Kohn–Sham gap plus an explicit derivative discontinuity", "method": {"name": "the GLLB-SC potential, starting from the crystal as relaxed in r²SCAN", "program": "GPAW 26.7.0", "run_in": "GLLB-SC", "in_general": "Kuisma and colleagues' potential (2010) models exact exchange, and jumps when an electron is added. It runs self-consistently on the ground state's structure, in any antiferromagnetic order, without spin–orbit coupling. Against measured gaps (Tran and Blaha's list, 2017), at measured cells, ours err by 0.35 eV without bias for 29 common s–p semiconductors. They average 0.8 eV too high for 19 wide-gap insulators, and 0.9 too low for four copper(I) compounds. GPAW gives the levels and the discontinuity, and our own scripts find the band edges. Any check in JDFTx uses pseudopotentials from an atomic solver of our own, since it can't read GPAW's files."}, "structure": {"cell": {"a": 5.663}, "sites": [["Cu", "3c", 0, 0.5, 0.5], ["Nb", "1b", 0.5, 0.5, 0.5], ["Se", "4e", 0.2505, 0.2505, 0.2505]], "relaxed_in": "r²SCAN", "starting_structure": "a calculated one from the Materials Project"}, "values": {"band_gap_in_GLLB-SC_in_eV": 2.31, "excess_of_the_least_direct_gap_over_the_band_gap_in_GLLB-SC_in_eV": 0.48}, "notes_on_the_results": {"notes": ["Band gap in GLLB-SC, by GPAW, on the structure that r²SCAN gave: 2.31 eV, indirect, from R to X. The least direct gap is 2.79 eV, at a point near k = (0.5, 0.5, 0.25). Here k is in the reciprocal axes of the conventional cell.", "The Kohn–Sham levels lie 1.69 eV apart, and the derivative discontinuity raises the empty ones by 0.62 eV.", "Band gap in r²SCAN itself, by our DFT code in the ground state: 1.54 eV, indirect, from R to X."]}, "run_times": {"this_calculation": ["GPAW, GLLB-SC ground state and band-edge search (8 atoms, 54 k-points): 47 s on 16 vCPUs (AMD EPYC)."]}}